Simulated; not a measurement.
{"formula": "NiCu", "space_group": "Cmmm", "property": "relaxed structure and formation energy", "method": {"name": "r²SCAN", "program": "dft", "known_error": "On magnetic metals in our tests, it missed measured formation enthalpies by 0.08 eV per atom and volumes by 2% on average. Its competing phases and elements may have used any of our builds. Put on one zero, their energies agreed within 0.13 meV per atom in nine of ten, but about one magnetic run in fifty ended in another state."}, "notes": ["A learned potential took the relaxation's first steps, and DFT finished it. No distortion of lower symmetry was looked for, except any that an order of spins or orbitals brings, so the crystal may be unstable against one.", "The hull is built from a list of measured and predicted phases of these elements, in the same method. Most of those were relaxed by a learned potential and then loosely by DFT, which in a few left the potential's cell as it was.", "In our tests the cohesive energies of 22 transition metals missed by 0.4 eV per atom on average, and a compound carries its elements' errors in proportion.", "The states at the Fermi level are averaged over about 0.1 eV.", "The formation energy is relative to ferromagnetic fcc Ni and fcc Cu.", "The relaxed crystal is itself among the listed phases, one from the Materials Project."], "caution": "Some of these results are doubtful; see the notes after them.", "values": {"formation_energy_eV_per_atom": 0.093, "energy_above_hull_meV_per_atom": 93, "cohesive_energy_eV_per_atom": 4.18, "band_gap_eV": 0.0, "states_at_fermi_level_per_eV_per_atom": 0.62, "unenhanced_sommerfeld_coefficient_mJ_per_K2_per_mol_of_atoms": 1.47, "density_g_per_cm3": 9.26, "volume_Å3_per_atom": 10.95, "magnetic_order": "antiferromagnetic", "kind_of_order_is_decided_in_this_method": false, "net_moment_μB_per_formula_unit": 0.0, "dimensions_of_bonding": 3, "is_polar": false, "nearest_neighbours_Å": {"Cu–Cu": 2.43, "Ni–Ni": 2.43}, "neighbours": {"Ni": "6 Ni (4 at 2.43 and 2 at 2.59 Å) and 4 Cu at 2.43 Å", "Cu": "6 Cu (4 at 2.43 and 2 at 2.59 Å) and 4 Ni at 2.43 Å"}, "lowest_mixture_of_other_formulas": [{"formula": "Cu", "share_of_atoms": 0.5}, {"formula": "Ni", "share_of_atoms": 0.5}], "energy_above_that_mixture_meV_per_atom": 93}, "structure": {"cell": {"a": 2.586, "b": 4.109, "c": 4.123}, "sites": [["Ni", "2a", 0, 0, 0], ["Cu", "2c", 0.5, 0, 0.5]], "relaxed_in": "r²SCAN", "before_relaxation": {"source": "a calculated one from the Materials Project", "space_group": "Cmmm", "cell": {"a": 2.574, "b": 4.122, "c": 4.133}, "sites": [["Ni", "2a", 0, 0, 0], ["Cu", "2c", 0.5, 0, 0.5]]}}, "notes_on_the_results": {"notes": ["Another structure of this formula, one from the Materials Project in space group R-3m, lies 53 meV per atom below the crystal. That structure has a formation energy of 0.039 eV per atom and 10.9 Å³ per atom, and is listed with 2 atoms in its primitive cell. On its own mesh of k-points, that structure's gap is zero in r²SCAN.", "The magnetic order is undecided, since the lowest states are too close to rank with confidence. DFT often gives a metal weak moments that the real one lacks, so this one's may not be real."]}, "run_times": {"relaxation_and_ground_state": ["The learned potential PET-OMat, first guess at the structure, which DFT may not use (2 atoms): 8 s on 4 vCPUs (AMD EPYC).", "r²SCAN single point, 13 runs: from 8 s (2 atoms, 384 k-points, spin-polarised) to 45 s (8 atoms, 648 k-points, spin-polarised, light settings) on 4 vCPUs (AMD EPYC), summing to 4.0 min.", "r²SCAN relaxation, 4 runs (spin-polarised): from 15 s (2 atoms, 4,000 k-points, 5 steps) to 34 s (2 atoms, 10,976 k-points, 6 steps) on 16 vCPUs (AMD EPYC), summing to 1.7 min.", "r²SCAN single point, 5 runs (spin-polarised, light settings): from 41 s (4 atoms, 1,200 k-points) to 87 s (8 atoms, 600 k-points) on 4 vCPUs (AMD EPYC), summing to 5.0 min.", "r²SCAN single point with band energies (4 atoms, 5,488 k-points, bands at 764 k-points, spin-polarised): 17 s on 16 vCPUs (AMD EPYC).", "Together these used 68 vCPU-minutes."]}}